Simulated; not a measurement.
{"formula": "LuSeBr", "space_group": "Pmmn", "property": "refractive index and optical absorption", "method": {"name": "r²SCAN+rVV10 by independent particles, moved to HSE06's gap, without excitons, local fields, phonons or spin–orbit coupling", "program": "dft", "known_error": "In our tests on 54 crystals with direct gaps over 1.2 eV, it missed the refractive index measured below the gap by 3% on average, while Abbe numbers were about a quarter too high, and absorption near the edge was often only half the measured."}, "notes": ["Local fields would lower the index and the absorption most for light polarised perpendicular to its layers. In our tests on four layered semiconductors, that index less the one within the layers was 0.2 to 0.6 too high, so a large birefringence may be half the real one, and a small one many times too small or of the wrong sign.", "The onsets share the error of HSE06's gap. In our tests on 150 semiconductors to which it gave 1 to 4 eV, HSE06 missed the measured gap by 0.3 eV on average, and was up to about 1 eV too narrow in ionic ones.", "The remaining notes are on the crystal's structure and ground state.", "The gap in r²SCAN+rVV10 is typically 20 to 30% too narrow, by our tests."], "caution": "Some of these results are doubtful; see the notes after them.", "values": {"refractive_index_at_long_wavelengths": 2.24, "electronic_permittivity": 5.02, "refractive_index_at_589_nm": 2.35, "refractive_index_at_589_nm_by_polarisation": {"along a": 2.34, "along b": 2.47, "along c": 2.23}, "birefringence_at_long_wavelengths": 0.18, "birefringence_at_589_nm": 0.241, "abbe_number": 15, "onset_of_direct_absorption_at_1_per_μm_eV": 4.0, "onset_above_band_gap_eV": 0.88, "onset_of_direct_absorption_at_10_per_μm_eV": 4.09, "direct_absorption_at_589_nm_per_μm": 0, "efficiency_of_an_ideal_solar_cell_0.5_μm_thick_by_direct_absorption_percent": 0.1}, "structure": {"origin_choice": 2, "cell": {"a": 3.986, "b": 5.524, "c": 7.901}, "sites": [["Lu", "2a", 0.25, 0.25, 0.1399], ["Se", "2b", 0.25, 0.75, 0.109], ["Br", "2b", 0.25, 0.75, 0.6207]], "relaxed_in": "r²SCAN+rVV10", "starting_structure": "a calculated one from the Alexandria database"}, "ground_state": {"method": "r²SCAN+rVV10", "program": "dft", "energy_above_hull_meV_per_atom": 0, "magnetic_order": "none"}, "notes_on_the_results": {"notes": ["Every transition is moved up by 0.54 eV, which makes the least direct gap 3.12 eV, as in HSE06. That is also its band gap.", "The transition across r²SCAN+rVV10's least direct gap, at Γ, is forbidden or nearly so: its Kane energy 2|p|²/m is under 0.01 eV. The first transition at that point whose mean Kane energy is 1 eV or more lies 0.90 eV higher.", "Direct absorption that is under 1 per μm, but can still matter in a thick piece, begins at the least direct gap of 3.12 eV.", "Some polarisation reaches 1 per μm at 3.98 eV, and at 4.17 eV all of them do, a spread of 0.18 eV. By axis, it is first reached at 4.06 eV along a, 3.98 eV along b and 4.17 eV along c.", "Up to 10 eV, the mean ε₂, smoothed by 0.1 eV, has peaks of 7.5 at 4.4 eV, 5.8 at 6.4 eV and 6.9 at 8.6 eV.", "Sunlight (AM1.5G) offers 1.3 mA/cm² above the band gap of 3.12 eV, of which a film 500 nm thick on a mirror, with no reflection at its front, absorbs 0.1. With only the radiative loss of a perfect absorber with that gap, a film's efficiency would be 0.1%.", "Spin–orbit coupling, which is left out, narrows the band gap by 0.10 eV, and may move the onsets by as much."]}, "run_times": {"this_property": ["HSE06 single point (6 atoms, 64 k-points): 10 s on 16 vCPUs (AMD EPYC).", "r²SCAN+rVV10 single point with independent-particle optics (6 atoms, 96 k-points, 48-point k-mesh for the optics, 90 bands, k·p interpolation between the k-points): 50 s on 4 vCPUs (Intel Xeon).", "r²SCAN+rVV10 single point with independent-particle optics (6 atoms, 96 k-points, 1 k-point for the optics, 24 empty bands): 20 s on 4 vCPUs (Intel Xeon).", "Together these used 7.3 vCPU-minutes."]}}